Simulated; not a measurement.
{"formula": "RhGaGe2", "space_group": "Cmcm", "property": "optical response and colour of a metal", "method": {"name": "r²SCAN", "program": "dft", "known_error": "In our tests on 21 metals, its reflectance near 633 nm missed the measured one by 4 percentage points in the median, but by 19 to 28 in copper, TiN and AuAl₂, and in an earlier test by 38 in VN."}, "notes": ["The spectrum is that of independent particles, without local fields or spin–orbit coupling. The free electrons' damping isn't calculated, but taken as 0.1 eV. The transitions between bands are smeared by 0.1 eV, and their lifetimes, which would smooth peaks and dips, are left out.", "A reflectance is a flat surface's at normal incidence, and the colour is that of its mirror reflection in daylight. They and ε are means over polarisations. The film is free-standing and has that mean ε, and the sunlight is AM1.5G. The sphere is far smaller than the wavelength, and a value for a range is a mean over photon energy.", "The lowest plasmon is taken as the first energy at which ε₁ rises through zero with an ε₂ under 2, or under 5 if that zero is sharp. The strongest peak of energy loss can lie far higher. Over 8 eV ε₁ often grazes zero, so the plasmon can be many eV wide, and another zero could have counted. Its energy hasn't been tested against measurement."], "values": {"unscreened_plasma_energy_of_free_electrons_eV": 3.62, "least_unscreened_plasma_energy_over_polarisations_eV": 2.47, "polarisation_of_plasmon_and_onset": "along a", "lowest_plasmon_eV": 17.92, "interband_onset_eV": null, "reflectance_percent": {"450 nm": 55, "550 nm": 55, "633 nm": 54, "650 nm": 55}, "permittivity_at_633_nm": {"ε1": 8.7, "ε2": 27}, "interband_ε2": {"0.5 eV": 27, "0.75 eV": 25, "1 eV": 29, "1.25 eV": 30, "1.5 eV": 34, "2 eV": 27, "3 eV": 20, "5 eV": 14}, "colour_CIELAB": {"L*": 79, "a*": -1, "b*": 0, "C*": 1}, "sunlight_absorbed_by_an_opaque_piece_percent": 44, "daylight_through_a_10_nm_film_percent": 15, "width_of_hyperbolic_range_eV": 0.01, "absorption_of_a_small_sphere_in_water_um2_per_um3": {"400 to 700 nm": 9.5, "700 to 1350 nm": 3.4}, "mean_interband_ε2_from_800_to_2500_nm": 29}, "structure": {"cell": {"a": 3.853, "b": 8.594, "c": 7.957}, "sites": [["Rh", "4c", 0, 0.2091, 0.25], ["Ga", "4c", 0, 0.9173, 0.25], ["Ge", "8f", 0, 0.3588, 0.5424]], "relaxed_in": "r²SCAN", "starting_structure": "a calculated one from the Alexandria database"}, "ground_state": {"method": "r²SCAN", "program": "dft", "energy_above_hull_meV_per_atom": 143, "magnetic_order": "none"}, "notes_on_the_results": {"notes": ["The free electrons' plasma energy is 3.62 eV (4.4 along a, 2.5 along b and 3.8 along c). The plasmon is given for light polarised along a, where the crystal conducts best. That polarisation's ε₁ first rises through zero at 0.78 eV, but with an ε₂ of 33 that is too damped to count as a plasmon. The lowest zero that is sharp, or has little loss, is the plasmon at 17.92 eV.", "Up to 8 eV, the mean ε₂ of the transitions between bands has a local peak of 34 at 1.6 eV. For light polarised along a, the ε₂ of the transitions between bands is already over 1 at 0.3 eV, the lowest energy that is looked at, so no onset is given. A clear window, in which it stays under 1 just above the plasmon, is looked for only where the plasmon lies under 5 eV.", "At 633 nm, depending on the polarisation, it reflects 52% along a, 59% along b and 52% along c, a contrast of 7 points.", "The absorption of a small sphere of it in water has no strong, clear peak between 0.5 and 5 eV, but rises to 38 μm² per μm³ by 5 eV. The sphere's plasmon needs ε₁ near −3.5 and a small ε₂.", "From 2.47 eV to 3.74 eV, ε₁ is negative for one polarisation and positive for another, and that is the widest of several such stretches. But to count as hyperbolic it has to be larger in size than ε₂ in both, and no such range is 0.05 eV wide. Within that stretch it comes nearest at 2.92 eV, where ε is 0.39 + 21i along a, −6.1 + 23i along b and 7.2 + 19i along c."]}, "run_times": {"this_property": ["r²SCAN single point with independent-particle optics (8 atoms, 432 k-points, 216-point k-mesh for the optics, 109 bands, k·p interpolation between the k-points): 1.8 min on 4 vCPUs (AMD EPYC)."]}}